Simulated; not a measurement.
{"formula": "Ra2Lu(BO3)2Cl", "space_group": "P2_1/m", "property": "electric field gradients and quadrupole couplings", "method": {"name": "r²SCAN", "program": "dft", "known_error": "In our tests on 74 crystals, 83 quadrupole couplings of various elements lay typically 10% from the measured ones, and within 25% four times in five, though small ones can be far off."}, "notes": ["The gradients are for atoms at rest. Vzz is the tensor's principal value of largest size. A coupling is the size of eQVzz/h, for the isotope's tabulated quadrupole moment Q (Stone, IAEA, INDC(NDS)-0833, 2021). A site's number counts its element's sites in the structure's order.", "Spin–orbit coupling is left out, which can move the gradients at and beside Lu. In our tests it moved some heavy elements' by next to nothing, and Bi's in Bi₂Se₃ by over half.", "We haven't compared a gradient at Ra1 and Ra2 with measurement, so the known error doesn't cover it.", "The remaining notes are on the crystal's structure and ground state.", "Nearly all the compounds of Ra from which the hull is built are copies of like elements' compounds, so a missing competing phase is likelier than usual.", "The gap in r²SCAN is typically 20 to 30% too narrow, by our tests."], "caution": "Some of these results are doubtful; see the notes after them.", "structure": {"cell": {"a": 6.454, "b": 5.311, "c": 11.572, "beta": 96.44}, "sites": [["Ra", "2e", 0.0926, 0.25, 0.202], ["Ra", "2e", 0.3453, 0.25, 0.5799], ["Lu", "2e", 0.3506, 0.25, 0.917], ["B", "2e", 0.6216, 0.25, 0.2658], ["B", "2e", 0.7914, 0.25, 0.9333], ["O", "2e", 0.487, 0.25, 0.3498], ["O", "2e", 0.9933, 0.25, 0.9107], ["O", "4f", 0.3005, 0.5263, 0.7732], ["O", "4f", 0.3247, 0.532, 0.0589], ["Cl", "2e", 0.8528, 0.25, 0.5907]], "relaxed_in": "r²SCAN", "starting_structure": "a guess, made by putting other elements into another crystal's structure, with its cell estimated from like compounds, by learned potentials and a fit to DFT's volumes"}, "values": {"sites": {"Ra1": {"Vzz_1e21_V_per_m2": 29.0, "asymmetry": 0.89}, "Ra2": {"Vzz_1e21_V_per_m2": -22.0, "asymmetry": 0.88}, "Lu": {"Vzz_1e21_V_per_m2": 10.7, "asymmetry": 0.29, "isotope": "175Lu", "quadrupole_coupling_size_MHz": 904, "highest_NQR_line_MHz": 192}, "B1": {"Vzz_1e21_V_per_m2": 2.65, "asymmetry": 0.13, "isotope": "11B", "quadrupole_coupling_size_MHz": 2.6, "highest_NQR_line_MHz": 1.3}, "B2": {"Vzz_1e21_V_per_m2": 2.6, "asymmetry": 0.17, "isotope": "11B", "quadrupole_coupling_size_MHz": 2.55, "highest_NQR_line_MHz": 1.28}, "O1": {"Vzz_1e21_V_per_m2": -5.62, "asymmetry": 0.66, "isotope": "17O", "quadrupole_coupling_size_MHz": 3.48, "highest_NQR_line_MHz": 0.975}, "O2": {"Vzz_1e21_V_per_m2": -6.45, "asymmetry": 0.7, "isotope": "17O", "quadrupole_coupling_size_MHz": 3.99, "highest_NQR_line_MHz": 1.11}, "O3": {"Vzz_1e21_V_per_m2": -5.51, "asymmetry": 0.91, "isotope": "17O", "quadrupole_coupling_size_MHz": 3.41, "highest_NQR_line_MHz": 0.915}, "O4": {"Vzz_1e21_V_per_m2": -5.09, "asymmetry": 0.87, "isotope": "17O", "quadrupole_coupling_size_MHz": 3.15, "highest_NQR_line_MHz": 0.852}, "Cl": {"Vzz_1e21_V_per_m2": -1.15, "asymmetry": 0.92, "Vzz_axis": "towards a neighbouring O", "isotope": "35Cl", "quadrupole_coupling_size_MHz": 2.26, "highest_NQR_line_MHz": 1.28}}}, "ground_state": {"method": "r²SCAN", "program": "dft", "energy_above_hull_meV_per_atom": 0, "magnetic_order": "none"}, "notes_on_the_results": {"notes": ["By Löwdin's projections, Cl's p orbital along the axis of Vzz holds 1.83 electrons, and the two across it 1.82 each on average. These counts move charge from anions to cations, so they compare only between sites with like neighbours, and to about 0.03 electron. In our tests an imbalance of under 0.2 electron followed the gradient poorly.", "Where the asymmetry is near 1, Vzz's sign and axis say little."]}, "run_times": {"this_property": ["r²SCAN single point with electric field gradients (24 atoms, 108 k-points): 34 s on 16 vCPUs (Intel Xeon).", "r²SCAN single point (24 atoms, 108 k-points): 50 s on 16 vCPUs (Intel Xeon).", "Together these used 22 vCPU-minutes."]}}